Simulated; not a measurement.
{"film": "amorphous In–Ga–Zn oxide (In:Ga:Zn = 2:1:2)", "defect": "one H in an oxygen vacancy", "method": "Plane-wave PAW DFT in VASP 6.6.1, with the potentials In_d, Ga_d_GW, Zn, O and H, at 450 eV, in a periodic amorphous cell of about 72 metal atoms, made self-consistent at the one k-point (¼, ¼, ¼). Each run begins with a rough one in PBEsol, which in a charged cell gives a BRMIX warning, as it starts from neutral atoms. Every run is a single point at a structure that r²SCAN relaxed in our DFT code, in a cell that a learned potential had quenched. A defect's structure is a minimum from a search about one site. It needn't be the lowest there, nor its charge the stable one. The cell has one defect for about 100 O, and a uniform background cancels any charge. Its O are matched to the perfect film's by the least movement, which also names any vacant site, and a distance from the defect is from the nearest of that site and its H. r²SCAN and LAK are meta-GGAs, and HSE06 is a screened hybrid. A shift is a core electron's binding energy, as XPS sees it, less its element's mean in the perfect cell. An initial-state shift has no hole, and is that of the depth of r²SCAN's 1s level, for the metals too. A shift with the hole comes from the cost in total energy of taking an electron from one atom's O 1s, In 3d, Ga 2p or Zn 2p shell and out of the cell, while the valence electrons relax, without spin, and the atoms and the other core electrons are held. That cost less the 1s level's depth is set against its mean over eight O, or two atoms of that metal, drawn at random from the perfect cell, and the difference is added to the initial-state shift. A defect's cell is aligned with the perfect one on the levels of the half of the atoms that lie furthest from the defect. The atoms described are any hydroxyl's O, the nearest metal to any H on metal and, where electrons are trapped, the nearby metal or pair of metals whose spheres gain most s electrons in r²SCAN. Beside an H, those must also match the metals that hold the electrons in our DFT code. If that leaves no O or no metal, the most changed one is added, which is that within 4 Å whose 1s level the defect moves most, up or down. In, Ga and Zn count as bonded to O within 2.65, 2.35 and 2.5 Å, and to H within 2.45, 2.2 and 2.25, and H to O within 1.3.", "film's_making": "The film is modelled by 7 cubic, periodic and stoichiometric cells of 161 atoms, with no surface and no hydrogen of their own. A learned potential cooled each from a melt, at 10 K/ps from 1,900 to 700 K, at no pressure. 1 more of this film's cells was dropped for beginning to crystallise. r²SCAN relaxed the cells to zero pressure, though a cube keeps a shear stress of about 1 GPa, and aged them: it put a vacancy (neutral, and +2) or a proton at each O, or a hydride beside each metal atom, relaxed, undid that and relaxed again, and kept any form that was over 0.04 eV lower with no O–O or metal–metal bond. A wider search can still find lower ones. A sputtered or ALD film isn't made so, and its structure may differ.", "known_errors": "An initial-state shift can have the wrong sign beside a defect: in our first 450 or so defects, r²SCAN's hole added 0.4 to 1.0 eV at a hydroxyl, and took 0.3 to 1.0 eV from a metal with trapped electrons, 0.2 ± 0.1 from a hydride's metal and 0.1 ± 0.2 from an O beside a vacancy. Beside a charged defect that was alone, with no free carriers, the shifts would be roughly 0.2 eV higher for each positive charge and lower for each negative one, which can be 100% of them, and that isn't added. The few drawn atoms leave the zero of the shifts with a hole unsure by about 0.04 eV, or 8% of a shift of 0.5 eV. In five defects' cells, a cutoff of 600 eV or four k-points moved r²SCAN's shifts by at most 0.01 eV, or 2% of their mean size. Between gases, such shifts were within about 5% of those of PySCF with all electrons, though each metal had only two or three gases. No larger cell was tried, and no second code has repeated a film.", "lab_check": "Against hydroxyls' measured O 1s shifts in eight crystalline hydroxides and oxyhydroxides, r²SCAN's were 14% (0.16 eV) off on average, mostly too small, which passes our bar of 25%. LAK's and HSE06's were 12% off. In amorphous InGaZnO₄, ZnGa₂O₄ and ZnAl₂O₄, seven separations of O 1s from a metal's line, less the same in that metal's own oxide, were 92% (0.23 eV) off in r²SCAN, which misses that bar, though the sources themselves scatter by 0.1 to 0.3 eV. The shifts of metal–metal bonds in GaSe and InSe had the right sign and were 33% too small, but are too few for a test. No shift at a vacancy or a hydride was checked.", "series": "XPS shifts: single H atoms in oxygen vacancies in amorphous In–Ga–Zn oxide (In:Ga:Zn = 2:1:2)", "cell": {"name": "cell 6, site 78", "atoms_with_no_defect": "In28 Ga14 Zn28 O91", "side_Å": 12.82, "film's_density_g/cm³": 6.03}, "charge": "+1", "hydrogen_is": "H on metal", "metals_about_the_vacant_site_in_the_perfect_film": "InZn3", "atoms_within_4_Å_of_the_defect_or_described_below,_by_their_numbers_in_this_cell,_xyz_in_Å": "the vacant site: -0.15 0.08 0.67; H 160: 0.00 0.00 0.00; Zn 47: 0.59 1.59 -0.14; Zn 49: 1.33 -0.70 -0.89; Zn 68: -2.07 1.44 1.44; O 151: -0.89 1.13 2.85; O 99: 2.47 0.89 -0.53; In 5: -0.17 -0.74 3.33; O 138: 0.04 2.52 -1.74; O 142: 1.54 -0.10 -2.78; O 157: 2.21 -2.31 -0.34; O 121: -0.54 -2.61 2.58; O 82: 0.95 3.30 0.62; O 84: -1.97 2.93 0.22; O 115: 2.33 1.99 2.63; Zn 63: 3.25 1.63 1.04; O 72: 2.08 -2.03 2.89; O 74: -3.38 1.07 -1.43; Zn 54: 3.21 -1.77 1.36; In 9: -2.14 2.70 -1.93; O 140: -3.90 0.97 1.62; Ga 40: 1.06 3.37 2.57", "about_this_form": ["A wider search in r²SCAN has since found a lower form at this site and charge."], "atoms": [{"line": "O 1s of atom 115", "is": "the most changed O within 4 Å", "neighbours_(and_how_many_O_each_metal_has)": "Ga at 1.87 Å (5 O), Zn at 1.88 Å (4 O), Zn at 1.90 Å (5 O)", "from_the_defect_Å": 3.7, "in_the_perfect_film": "Ga at 1.91 Å (5 O), Zn at 1.93 Å (4 O), Zn at 1.97 Å (5 O)", "moved_from_there_Å": 0.49, "initial-state_shift_in_r²SCAN_eV": -0.6, "of_which_the_change_from_the_perfect_film_eV": -0.61, "shift_with_the_hole_eV": {"r²SCAN": -0.45, "LAK": -0.46, "HSE06": -0.49}}, {"line": "Zn 2p of atom 47", "is": "the nearest metal to an H on metal", "neighbours": "O at 1.91, 1.93 and 2.05 Å; H at 1.70 Å; nearest metal Zn at 2.52 Å", "from_the_defect_Å": 1.7, "in_the_perfect_film": "O at 1.91, 1.94, 1.96 and 2.02 Å; nearest metal Zn at 2.60 Å", "moved_from_there_Å": 0.19, "initial-state_shift_in_r²SCAN_eV": 0.72, "of_which_the_change_from_the_perfect_film_eV": 0.74, "shift_with_the_hole_eV": {"r²SCAN": 0.36, "LAK": 0.32, "HSE06": 0.34}}], "other_atoms_within_4_Å": {"columns": "the atom (and its neighbours), its distance from the defect in Å, its initial-state shift in r²SCAN, and the change in that from the perfect film, in eV", "rows": ["Zn 49 (3 O and 1 H, was 4 O) 1.75 0.97 0.45", "Zn 68 (3 O, was 4 O) 2.48 0.60 0.28", "O 151 (In2Zn, was In3Zn) 2.54 0.05 -0.09", "O 99 (InZn3) 2.68 -0.14 0.01", "In 5 (5 O) 2.78 0.57 0.11", "O 138 (In2GaZn) 3.06 -0.29 -0.06", "O 142 (In3Zn) 3.18 0.51 -0.01", "O 157 (InGaZn2, was GaZn2) 3.21 0.69 0.33", "O 121 (In2Ga) 3.32 0.10 0.26", "O 82 (Ga2Zn2) 3.41 -0.45 -0.05", "O 84 (InGaZn) 3.42 -0.17 -0.06", "Zn 63 (4 O) 3.76 -0.34 -0.23", "O 72 (In3Zn) 3.79 -0.13 -0.27", "O 74 (InGaZn) 3.83 -0.57 -0.03", "Zn 54 (4 O) 3.90 0.20 -0.04", "In 9 (6 O) 3.95 -0.62 -0.07", "O 140 (GaZn3) 3.97 -0.15 -0.02", "Ga 40 (5 O) 3.99 -0.21 -0.23"]}, "initial-state_shifts_in_r²SCAN_of_the_cell's_90_O": {"mean_change_from_the_perfect_film_of_the_12_within_4_Å_eV": -0.05, "greatest_eV": {"here": 0.69, "at_the_same_sites_in_the_perfect_film": 0.73}, "number_over_+0.8_eV": {"here": 0, "at_the_same_sites_in_the_perfect_film": 0}}, "rough_addition_to_the_shifts_beside_the_defect_if_it_were_alone,_with_no_background_or_free_carriers,_as_a_point_charge_in_the_film's_calculated_static_permittivity_eV": 0.2, "mean_seconds_for_one_hole_on_16_vCPUs,_with_the_last_two_starting_from_r²SCAN's_orbitals": {"the start in PBEsol": 190, "r²SCAN": 294, "LAK": 348, "HSE06": 1770}, "run_times": ["r²SCAN ground state, with core levels and field gradients, in VASP, 2 runs (161 atoms): 481 to 520 s each on 16 vCPUs (Intel Xeon).", "single points with a core hole in r²SCAN, then LAK, then HSE06, in VASP, 2 runs (161 atoms): 2,426 to 2,779 s each on 16 vCPUs (AMD EPYC, Intel Xeon).", "LAK ground state, with core levels and field gradients, in VASP (161 atoms): 611 s on 16 vCPUs (Intel Xeon).", "HSE06 ground state, with core levels and field gradients, in VASP (161 atoms): 2,842 s on 16 vCPUs (Intel Xeon)."]}